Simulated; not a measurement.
{"step": "As–H + HF → As–F + H₂", "site": "a dangling bond on As, backed by two Ga and one In", "place": "1.1 Å into the In₀.₅Ga₀.₅As from interface 2, the lower (110) face of In₀.₅Ga₀.₅As under Al₂O₃", "stack": "Al₂O₃ on In₀.₅Ga₀.₅As(110)", "series": ["a molecule that takes the H off one passivated site (at H120, a dangling bond on As, backed by two Ga and one In) in a stack of Al₂O₃ on In₀.₅Ga₀.₅As(110), by the molecule", "the step X–H + HF → X–F + H₂ (X is the site's own atom), at the dangling bonds in a stack of Al₂O₃ on In₀.₅Ga₀.₅As(110)"], "model": "The clean cell has 262 atoms and is 11.8 × 12.5 Å in the plane. It repeats 18 Å of In₀.₅Ga₀.₅As and 12 Å of amorphous Al₂O₃, with no vacuum. The cell is a periodic stack of 18 Å of In₀.₅Ga₀.₅As(110), at its own r²SCAN lattice in the plane, and 12 Å of amorphous Al₂O₃, of about 3.2 g/cm³. The alloy is ordered, with In and Ga in alternate (110) planes, and Ga in the outer ones. The channel's two faces have 8 Ga–O, 4 As–Al, 2 Ga–H and 2 As–H bonds. The film has just enough oxygen to close every shell. The learned potentials NEP89 and PET-MAD melted the film and cooled it over about 110 ps, with restraints that kept the faces' chosen bonds, the layers and a small dipole, and kept it from crystallising. It was chosen from several such quenches for a clean gap and a weak field in the channel, in r²SCAN. r²SCAN made and undid 12 defects in it, to let it settle, and relaxed its atoms and its period. A real interface has many local structures, and this is only one model. Its faces' As was allowed to bond to the film's metal but not to O, which sets a large dipole. Six As and two Ga atoms there are threefold. In HSE06 the film's bands, and probably its defects' levels with them, lie 1.5 eV lower against the channel than on a cation-terminated (001) face, and the barrier for electrons is 1.2 eV in place of 2.8. Measured barriers are nearer the latter.", "method": "Plane-wave PAW DFT in our DFT code, with waves that fade out about a cutoff of 510 eV and end at 561, the one k-point (¼, ¼, ¼) and 0.01 eV of Gaussian smearing. A model of springs sketched routes for this step, with its possible partners and the sides from which they meet. PET-MAD and another learned potential followed those, and proposed 3 routes. The meta-GGA r²SCAN took a single point at each one's top, and relaxed the ends of each, with all atoms free in a fixed lattice. It ran a climbing-image nudged elastic band of five inner images on 2 of them, and the one with about the lowest top is given, with a preference for the named bonds and for low ends. The screened hybrid HSE06 then relaxed that route's ends and band again. The values in the double range-separated hybrid HISS are single points on HSE06's structures. The values in r²SCAN+rVV10 and the GGA RPBE are single points on r²SCAN's structures. The periodic images of each stage's fitted dipole are removed by this study's own model of layered dielectrics. Every functional's start, top and end were solved with a search for lower electronic states. This is one step at one site of one model, and another mechanism can be lower. The energies have no vibrations, tunnelling or temperature.", "known_errors": "Against 10 measured activation energies of H₂'s reaction with dangling bonds and of the H's loss, with zero-point terms, HSE06 was 0.35 eV off on average (16% of their size). That missed our marks, but beat predicting no change between like cases. The others' mean misses were: HISS 0.36 eV (17%), r²SCAN 0.39 eV (18%). At the Si and Ge of a channel, its barriers counted from H₂ in the gas were on average 0.33 eV too low (21%), and its energies to free an H atom 0.48 eV too high (18%). Some of the measured barriers count from H₂ dissolved in the oxide, which could move that first error by 0.1 eV (6%) either way. Those are all in Si, SiGe, SiC or SiO₂, and no other material's, passivant's or step's energy was checked. In 162 cases drawn at random, a wider search from another seed found a top over 0.1 eV lower in r²SCAN for 11, by up to 1.05 eV (65% of its barrier). In 124 cases, VASP's r²SCAN barrier on the same structures differed by 0.01 eV on average (0.9%). A site alone was relaxed once from the clean stack's structure, with no search for lower forms. ", "notes": ["In HSE06 and r²SCAN the program warned that an end may lie above its minimum, which would make the barrier from it too low.", "In HSE06 the path passes a well of at least 0.48 eV, so it is more than one step, and only one of its tops was climbed.", "In HSE06 the path dips at least 0.23 eV under its start on that side of the top, so the barrier from that dip is higher.", "In HSE06 the path dips at least 0.48 eV under its end on that side of the top, so the barrier from that dip is higher.", "In r²SCAN the path passes a well of at least 0.52 eV, so it is more than one step, and only one of its tops was climbed.", "In r²SCAN the path dips at least 0.24 eV under its start on that side of the top, so the barrier from that dip is higher.", "In r²SCAN the path dips at least 0.52 eV under its end on that side of the top, so the barrier from that dip is higher.", "In HSE06 and HISS the start has spin or a change of bonds elsewhere in the stack. Its energy then depends on this thin cell, so no barrier or reaction energy uses it.", "In HSE06 and HISS the top has spin or a change of bonds elsewhere in the stack. Its energy then depends on this thin cell, so no barrier or reaction energy uses it.", "In HSE06 and HISS the end has spin or a change of bonds elsewhere in the stack. Its energy then depends on this thin cell, so no barrier or reaction energy uses it."], "conventions": "The reaction energy is the end's less the start's. Each is this route's own local minimum, with the reactants or the products side by side, and their lowest form can lie well under it. Atoms keep their numbers in the clean stack, but for added ones and the site's own H, which follow those, and z runs across the layers. Each near atom is given in one periodic image, so a bond may cross the cell's edge. An IAO charge is an atom's charge in our DFT code's intrinsic atomic orbitals.", "bonds_in_HSE06": {"broken": ["As9–H263", "F264–H265"], "formed": ["As9–F264", "H263–H265"]}, "barrier_eV": {"r²SCAN": 1.94, "r²SCAN+rVV10": 1.92}, "reverse_barrier_eV": {"r²SCAN": 0.76, "r²SCAN+rVV10": 0.76}, "reaction_energy_eV": {"r²SCAN": 1.17, "r²SCAN+rVV10": 1.16}, "agreement_of_the_functionals": {"all_give_the_reaction_energy_one_sign": true}, "paths": {"HSE06": {"distance_along_it_angstrom": [0.0, 3.58, 6.73, 11.08, 13.96, 18.13, 21.59], "uncorrected_energy_eV": [0.0, 0.18, -0.23, 2.08, 0.81, 1.13, 1.29], "lengths_angstrom": {"As9–H263": [1.51, 1.54, 1.5, 1.81, 3.11, 3.28, 2.88], "As9–F264": [3.23, 3.91, 3.24, 2.61, 2.67, 2.84, 1.8], "H263–H265": [5.31, 4.32, 2.64, 0.83, 0.75, 0.75, 0.75], "F264–H265": [0.95, 1.51, 0.93, 1.58, 3.13, 3.93, 5.03]}}, "r²SCAN": {"distance_along_it_angstrom": [0.0, 3.18, 6.32, 10.65, 13.64, 17.7, 20.87], "uncorrected_energy_eV": [0.0, 0.2, -0.24, 1.94, 0.65, 0.92, 1.17], "lengths_angstrom": {"As9–H263": [1.51, 1.53, 1.5, 1.83, 3.37, 2.85, 2.86], "As9–F264": [3.22, 3.82, 3.23, 2.64, 2.67, 2.95, 1.81], "H263–H265": [5.28, 4.78, 2.66, 0.84, 0.75, 0.75, 0.75], "F264–H265": [0.96, 1.48, 0.93, 1.55, 3.17, 4.33, 5.02]}}}, "hydrogen's_vibrations_in_r²SCAN": {"moving_atoms_with_all_others_held": ["H263", "H265"], "harmonic_modes_per_cm": {"start": [473, 604, 616, 642, 2175, 3125], "top": ["451i", 393, 780, 849, 1156, 2939], "end": [196, 335, 363, 444, 522, 4293]}, "zero_point_energy_to_add_eV": {"barrier": {"H": -0.094, "D": -0.067}, "reverse_barrier": {"H": -0.002, "D": -0.002}, "reaction_energy": {"H": -0.092, "D": -0.065}}}, "electrons_in_HSE06": {"gap of In₀.₅Ga₀.₅As, eV": 0.52, "start": {"iao_charges": {"H263": 0.03, "F264": -0.44, "H265": 0.42, "As9": -0.1}}, "top": {"iao_charges": {"H263": 0.03, "F264": -0.56, "H265": 0.18, "As9": 0.09}}, "end": {"iao_charges": {"H263": 0.01, "F264": -0.51, "H265": 0.01, "As9": 0.31}}}, "ends_in_HSE06": {"start": [{"atom": "H263", "bonds_angstrom": {"As9": 1.515}}, {"atom": "F264", "bonds_angstrom": {"H265": 0.949}}, {"atom": "H265", "bonds_angstrom": {"F264": 0.949}}, {"atom": "As9", "bonds_angstrom": {"H263": 1.515, "Ga8": 2.475, "Ga10": 2.536, "In19": 2.661}, "bond_angles_degrees": [77.5, 79.2, 81.7, 114.3, 115.4, 120.4]}], "end": [{"atom": "H263", "bonds_angstrom": {"H265": 0.748}}, {"atom": "F264", "bonds_angstrom": {"As9": 1.802}}, {"atom": "H265", "bonds_angstrom": {"H263": 0.748}}, {"atom": "As9", "bonds_angstrom": {"F264": 1.802, "Ga8": 2.517, "Ga10": 2.579, "In19": 2.724}, "bond_angles_degrees": [77.7, 80.3, 80.8, 114.1, 115.4, 120.8]}]}, "near_atoms_in_HSE06_angstrom": {"start": {"H265": [-3.03, -0.15, 0.16], "H263": [1.86, -0.17, 2.24], "F264": [-2.09, -0.1, 0.08], "As9": [1.01, -0.19, 0.98], "O228": [-0.91, 0.23, -2.2], "Ga8": [2.3, 1.91, 0.73], "In19": [-0.96, -0.1, 2.76], "Al149": [-1.48, -1.41, -2.66], "O170": [3.46, 1.05, -0.84], "Al162": [-2.26, 1.52, -2.28], "Ga10": [2.17, -2.44, 0.81], "O207": [-1.79, 2.9, -1.37], "O117": [-2.46, -2.59, -1.85], "As16": [-2.4, -2.25, 2.77], "O116": [-3.84, 0.88, -2.09], "Ga2": [-4.12, 2.08, 1.06], "Ga4": [-4.14, -2.26, 1.04], "As20": [3.69, 2.0, 2.75], "As31": [0.78, -0.11, 4.77], "As3": [-5.24, -0.08, 0.46], "As22": [3.65, -2.27, 2.76], "Ga34": [2.19, 1.96, 4.76], "Ga36": [2.18, -2.2, 4.77], "In13": [5.2, -0.14, 2.68]}, "top, those over 0.1 Å from the start": {"H265": [0.0, 0.0, 0.0], "H263": [0.05, -0.83, 0.02], "F264": [0.24, 1.55, 0.19], "As9": [1.26, -0.55, 1.34], "O228": [-1.0, 0.24, -2.1], "Ga8": [2.14, 1.84, 0.73], "In19": [-0.83, -0.16, 3.01], "O170": [3.32, 1.04, -0.82], "Ga10": [2.26, -2.68, 0.88], "Ga2": [-3.97, 2.06, 1.01], "Ga4": [-4.03, -2.17, 0.97], "As31": [0.92, -0.11, 4.93], "As3": [-5.12, -0.04, 0.43], "In13": [5.25, -0.1, 2.61]}, "end, those over 0.1 Å from the start": {"H265": [-2.46, -0.17, 0.19], "H263": [-1.72, -0.1, 0.09], "F264": [2.02, -0.13, 2.49], "O228": [-0.91, 0.22, -2.09], "In19": [-0.97, -0.1, 2.87]}}, "other_routes_in_r²SCAN": ["Its top lies 0.17 eV under the given one's, and in it O207–H265 also breaks and F264–H265 doesn't change as named."], "run_times": ["r²SCAN relaxation in our DFT code (262 atoms): 150 s on 16 vCPUs (AMD EPYC).", "r²SCAN single point with a search for lower states in our DFT code, 5 runs (262 to 264 atoms): 126 to 677 s each on 32 vCPUs (AMD EPYC, Intel Xeon).", "sketches of the reaction's routes from a model of springs: 4 s on 2 vCPUs (AMD EPYC).", "searches for saddles and their ends with a learned potential, and not DFT (264 atoms): 169 s on one shared H100.", "r²SCAN single point in our DFT code, 3 runs (264 atoms): 112 to 572 s each on 16 vCPUs (Intel Xeon).", "r²SCAN relaxation of a reaction's end in our DFT code, 9 runs (262 to 264 atoms): 170 to 791 s each on 16 vCPUs (AMD EPYC, AMD EPYC 9755, Intel Xeon, Intel Xeon 6975P-C, Intel Xeon Platinum 8375C).", "search of the reaction's routes with the learned potential PET-MAD (264 atoms): 927 s on 16 vCPUs (AMD EPYC).", "r²SCAN elastic band in our DFT code, 2 runs (264 atoms): 2,485 to 2,488 s each on 32 vCPUs (AMD EPYC).", "HSE06 relaxation in our DFT code (262 atoms): 30 s on one H200.", "HSE06 single point with a search for lower states in our DFT code (262 atoms): 59 s on one H200.", "HSE06 relaxation of a reaction's end in our DFT code, 2 runs (264 atoms): 412 to 603 s each on 32 vCPUs (AMD EPYC, Intel Xeon).", "HSE06 elastic band in our DFT code (264 atoms): 352 s on one H100.", "HSE06 single point with a search for lower states in our DFT code, 4 runs (262 to 264 atoms): 56 to 58 s each on one H100.", "HSE06 relaxation of a reaction's end in our DFT code (262 atoms): 22 s on one H100.", "HISS single point with a search for lower states in our DFT code, 5 runs (262 to 264 atoms): 74 to 85 s each on one H100.", "RPBE single point with a search for lower states in our DFT code, 5 runs (262 to 264 atoms): 90 to 326 s each on 32 vCPUs (AMD EPYC, Intel Xeon).", "r²SCAN+rVV10 single point with a search for lower states in our DFT code, 5 runs (262 to 264 atoms): 131 to 371 s each on 32 vCPUs (AMD EPYC, AMD EPYC 9755, Intel Xeon).", "r²SCAN displacements of hydrogen in our DFT code, 3 runs (264 atoms): 705 to 824 s each on 16 vCPUs (Intel Xeon, Intel Xeon 6975P-C)."]}